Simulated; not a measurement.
{"series": "on α-cristobalite SiO₂(101) with 4.9 single silanols per nm²: SiMe₃(NMe₂) binds at O–H and loses NMe₂ as HNMe₂, with or without a helper, whose own adsorption counts in energies from the gas", "what_changes": "the helping molecule", "about": "These values are gathered from the members' own records, and the series may have further members that aren't given here. A pair of members is compared in the methods that have both. The methods disagree on it if two put it in opposite orders, each by more than any stated margin, and it's otherwise too close to tell if one is within that margin. Signs are counted likewise. A percentage is null where the mean size is within the margin. Agreement between methods doesn't show that they're right.", "quantities": [{"quantity": "the barrier from the lowest earlier minimum on the surface to the saddle, in eV", "methods_and_checks": ["Plane-wave PAW DFT on slabs in the DFT code, with no zero-point terms. A learned potential proposed the structures, r²SCAN+rVV10 converged them, and any other method is a single point on those. This sort of step missed our check against measurements. Against 4 measured apparent activation energies, of silanes with silica's OH and of water with Al–CH₃, with zero-point terms added, r²SCAN+rVV10 was off by 0.27 eV on average (31% of their mean size), and too low in 2. On the same structures the error was 0.26 eV (30%) in HSE06-D3(BJ), 0.28 eV (33%) in rev-vdW-DF2, 0.48 eV (56%) in RPBE. Of 5 differences over 0.3 eV between those cases, r²SCAN+rVV10 had the right sign in 3, and was off by 0.45 eV (55%) on average. One reference was measured in supercritical CO₂, and one is our slope through two measured rates. No barrier of a metal precursor, or on a nitride, was checked. As a rough test of energies, one molecule's ligand exchanges in r²SCAN+rVV10 released this share of a whole cycle's measured heat, which includes the film's condensation: 72% for Al₂O₃. RPBE has no dispersion term, so can put a state that dispersion binds, as it does a large adsorbed molecule, far too high. The methods' agreement is therefore also counted without it. A value “on a cluster” is a hybrid's on the slab, corrected to the named method on a cluster that is cut from it, and so isn't independent of that hybrid's."], "members": [{"member": "none", "r²SCAN+rVV10": 0.62, "CCSD(T) on a cluster": 0.56, "HSE06-D3(BJ)": 0.65, "rev-vdW-DF2": 0.71, "RPBE": 0.86, "ωB97M-V": 0.56}, {"member": "one H₂O from the gas, which passes the proton on", "note": "Its own record lists a doubt.", "r²SCAN+rVV10": 0.58, "CCSD(T) on a cluster": 0.49, "HSE06-D3(BJ)": 0.62, "rev-vdW-DF2": 0.66, "RPBE": 1.0, "ωB97M-V": 0.48}, {"member": "one MeNH₂ from the gas, which passes the proton on", "note": "Its own record lists a doubt.", "r²SCAN+rVV10": 1.09, "CCSD(T) on a cluster": 1.15, "HSE06-D3(BJ)": 1.2, "rev-vdW-DF2": 1.11, "RPBE": 1.26, "ωB97M-V": 1.13}, {"member": "one NH₃ from the gas, which passes the proton on", "note": "Only a part of the step has a saddle."}], "agreement": {"margin": 0.03, "all methods but CCSD(T) on a cluster and RPBE": {"on_each_member's_sign": {"agree": 3, "disagree": 0}, "on_each_pair's_order": {"agree": 2, "disagree": 0, "too_close_to_tell": 1}}, "all methods": {"on_each_member's_sign": {"agree": 3, "disagree": 0}, "on_each_pair's_order": {"agree": 2, "disagree": 1}}, "HSE06-D3(BJ) against r²SCAN+rVV10": {"on_each_member's_sign": {"agree": 3, "disagree": 0}, "on_each_pair's_order": {"agree": 2, "disagree": 0, "too_close_to_tell": 1}, "mean_difference": 0.06, "mean_absolute_difference_as_percent_of_the_mean_size": 7.9, "mean_absolute_difference_in_changes_between_members_as_percent_of_their_mean_size": 15.7}, "rev-vdW-DF2 against r²SCAN+rVV10": {"on_each_member's_sign": {"agree": 3, "disagree": 0}, "on_each_pair's_order": {"agree": 3, "disagree": 0}, "mean_difference": 0.0633, "mean_absolute_difference_as_percent_of_the_mean_size": 8.3, "mean_absolute_difference_in_changes_between_members_as_percent_of_their_mean_size": 13.7}, "ωB97M-V against r²SCAN+rVV10": {"on_each_member's_sign": {"agree": 3, "disagree": 0}, "on_each_pair's_order": {"agree": 3, "disagree": 0}, "mean_difference": -0.04, "mean_absolute_difference_as_percent_of_the_mean_size": 8.7, "mean_absolute_difference_in_changes_between_members_as_percent_of_their_mean_size": 27.5}, "CCSD(T) on a cluster against r²SCAN+rVV10": {"on_each_member's_sign": {"agree": 3, "disagree": 0}, "on_each_pair's_order": {"agree": 3, "disagree": 0}, "mean_difference": -0.03, "mean_absolute_difference_as_percent_of_the_mean_size": 9.2, "mean_absolute_difference_in_changes_between_members_as_percent_of_their_mean_size": 29.4}, "RPBE against r²SCAN+rVV10": {"on_each_member's_sign": {"agree": 3, "disagree": 0}, "on_each_pair's_order": {"agree": 2, "disagree": 1}, "mean_difference": 0.277, "mean_absolute_difference_as_percent_of_the_mean_size": 36.2, "mean_absolute_difference_in_changes_between_members_as_percent_of_their_mean_size": 49.0}}}, {"quantity": "the largest rise on the whole way from the reactants to the products, any desorption included, in eV", "methods_and_checks": ["Plane-wave PAW DFT on slabs in the DFT code, with no zero-point terms. A learned potential proposed the structures, r²SCAN+rVV10 converged them, and any other method is a single point on those. This sort of step missed our check against measurements. Against 4 measured apparent activation energies, of silanes with silica's OH and of water with Al–CH₃, with zero-point terms added, r²SCAN+rVV10 was off by 0.27 eV on average (31% of their mean size), and too low in 2. On the same structures the error was 0.26 eV (30%) in HSE06-D3(BJ), 0.28 eV (33%) in rev-vdW-DF2, 0.48 eV (56%) in RPBE. Of 5 differences over 0.3 eV between those cases, r²SCAN+rVV10 had the right sign in 3, and was off by 0.45 eV (55%) on average. One reference was measured in supercritical CO₂, and one is our slope through two measured rates. No barrier of a metal precursor, or on a nitride, was checked. As a rough test of energies, one molecule's ligand exchanges in r²SCAN+rVV10 released this share of a whole cycle's measured heat, which includes the film's condensation: 72% for Al₂O₃. RPBE has no dispersion term, so can put a state that dispersion binds, as it does a large adsorbed molecule, far too high. The methods' agreement is therefore also counted without it. A value “on a cluster” is a hybrid's on the slab, corrected to the named method on a cluster that is cut from it, and so isn't independent of that hybrid's."], "members": [{"member": "none", "r²SCAN+rVV10": 0.8, "CCSD(T) on a cluster": 0.77, "HSE06-D3(BJ)": 0.82, "rev-vdW-DF2": 0.78, "RPBE": 0.86, "ωB97M-V": 0.76}, {"member": "one H₂O from the gas, which passes the proton on", "note": "Its own record lists a doubt.", "r²SCAN+rVV10": 1.05, "CCSD(T) on a cluster": 1.01, "HSE06-D3(BJ)": 1.01, "rev-vdW-DF2": 0.95, "RPBE": 1.0, "ωB97M-V": 1.01}, {"member": "one MeNH₂ from the gas, which passes the proton on", "note": "Its own record lists a doubt.", "r²SCAN+rVV10": 1.09, "CCSD(T) on a cluster": 1.15, "HSE06-D3(BJ)": 1.2, "rev-vdW-DF2": 1.11, "RPBE": 1.26, "ωB97M-V": 1.13}, {"member": "one NH₃ from the gas, which passes the proton on", "note": "Its own record lists a doubt.", "r²SCAN+rVV10": 1.29, "CCSD(T) on a cluster": 1.19, "HSE06-D3(BJ)": 1.3, "rev-vdW-DF2": 1.26, "RPBE": 1.16, "ωB97M-V": 1.19}], "agreement": {"margin": 0.03, "all methods but CCSD(T) on a cluster and RPBE": {"on_each_member's_sign": {"agree": 4, "disagree": 0}, "on_each_pair's_order": {"agree": 6, "disagree": 0}}, "all methods": {"on_each_member's_sign": {"agree": 4, "disagree": 0}, "on_each_pair's_order": {"agree": 5, "disagree": 1}}, "HSE06-D3(BJ) against r²SCAN+rVV10": {"on_each_member's_sign": {"agree": 4, "disagree": 0}, "on_each_pair's_order": {"agree": 6, "disagree": 0}, "mean_difference": 0.025, "mean_absolute_difference_as_percent_of_the_mean_size": 4.3, "mean_absolute_difference_in_changes_between_members_as_percent_of_their_mean_size": 30.5}, "rev-vdW-DF2 against r²SCAN+rVV10": {"on_each_member's_sign": {"agree": 4, "disagree": 0}, "on_each_pair's_order": {"agree": 6, "disagree": 0}, "mean_difference": -0.0325, "mean_absolute_difference_as_percent_of_the_mean_size": 4.0, "mean_absolute_difference_in_changes_between_members_as_percent_of_their_mean_size": 24.5}, "ωB97M-V against r²SCAN+rVV10": {"on_each_member's_sign": {"agree": 4, "disagree": 0}, "on_each_pair's_order": {"agree": 6, "disagree": 0}, "mean_difference": -0.035, "mean_absolute_difference_as_percent_of_the_mean_size": 5.2, "mean_absolute_difference_in_changes_between_members_as_percent_of_their_mean_size": 27.8}, "CCSD(T) on a cluster against r²SCAN+rVV10": {"on_each_member's_sign": {"agree": 4, "disagree": 0}, "on_each_pair's_order": {"agree": 6, "disagree": 0}, "mean_difference": -0.0275, "mean_absolute_difference_as_percent_of_the_mean_size": 5.4, "mean_absolute_difference_in_changes_between_members_as_percent_of_their_mean_size": 32.5}, "RPBE against r²SCAN+rVV10": {"on_each_member's_sign": {"agree": 4, "disagree": 0}, "on_each_pair's_order": {"agree": 5, "disagree": 1}, "mean_difference": 0.0125, "mean_absolute_difference_as_percent_of_the_mean_size": 9.7, "mean_absolute_difference_in_changes_between_members_as_percent_of_their_mean_size": 66.9}}}, {"quantity": "the saddle's energy from the gas, in eV", "methods_and_checks": ["Plane-wave PAW DFT on slabs in the DFT code, with no zero-point terms. A learned potential proposed the structures, r²SCAN+rVV10 converged them, and any other method is a single point on those. This sort of step missed our check against measurements. Against 4 measured apparent activation energies, of silanes with silica's OH and of water with Al–CH₃, with zero-point terms added, r²SCAN+rVV10 was off by 0.27 eV on average (31% of their mean size), and too low in 2. On the same structures the error was 0.26 eV (30%) in HSE06-D3(BJ), 0.28 eV (33%) in rev-vdW-DF2, 0.48 eV (56%) in RPBE. Of 5 differences over 0.3 eV between those cases, r²SCAN+rVV10 had the right sign in 3, and was off by 0.45 eV (55%) on average. One reference was measured in supercritical CO₂, and one is our slope through two measured rates. No barrier of a metal precursor, or on a nitride, was checked. As a rough test of energies, one molecule's ligand exchanges in r²SCAN+rVV10 released this share of a whole cycle's measured heat, which includes the film's condensation: 72% for Al₂O₃. RPBE has no dispersion term, so can put a state that dispersion binds, as it does a large adsorbed molecule, far too high. The methods' agreement is therefore also counted without it. A value “on a cluster” is a hybrid's on the slab, corrected to the named method on a cluster that is cut from it, and so isn't independent of that hybrid's."], "members": [{"member": "none", "r²SCAN+rVV10": -0.4, "CCSD(T) on a cluster": -0.42, "HSE06-D3(BJ)": -0.4, "rev-vdW-DF2": -0.26, "RPBE": 0.84, "ωB97M-V": -0.41}, {"member": "one H₂O from the gas, which passes the proton on", "note": "Its own record lists a doubt.", "r²SCAN+rVV10": -1.18, "CCSD(T) on a cluster": -1.1, "HSE06-D3(BJ)": -1.09, "rev-vdW-DF2": -1.01, "RPBE": 0.63, "ωB97M-V": -1.12}, {"member": "one MeNH₂ from the gas, which passes the proton on", "note": "Its own record lists a doubt.", "r²SCAN+rVV10": -0.72, "CCSD(T) on a cluster": -0.57, "HSE06-D3(BJ)": -0.63, "rev-vdW-DF2": -0.61, "RPBE": 1.02, "ωB97M-V": -0.59}, {"member": "one NH₃ from the gas, which passes the proton on", "note": "Only a part of the step has a saddle."}], "agreement": {"margin": 0.03, "all methods but CCSD(T) on a cluster and RPBE": {"on_each_member's_sign": {"agree": 3, "disagree": 0}, "on_each_pair's_order": {"agree": 3, "disagree": 0}}, "all methods": {"on_each_member's_sign": {"agree": 0, "disagree": 3}, "on_each_pair's_order": {"agree": 2, "disagree": 1}}, "HSE06-D3(BJ) against r²SCAN+rVV10": {"on_each_member's_sign": {"agree": 3, "disagree": 0}, "on_each_pair's_order": {"agree": 3, "disagree": 0}, "mean_difference": 0.06, "mean_absolute_difference_as_percent_of_the_mean_size": 7.8, "mean_absolute_difference_in_changes_between_members_as_percent_of_their_mean_size": 11.5}, "rev-vdW-DF2 against r²SCAN+rVV10": {"on_each_member's_sign": {"agree": 3, "disagree": 0}, "on_each_pair's_order": {"agree": 3, "disagree": 0}, "mean_difference": 0.14, "mean_absolute_difference_as_percent_of_the_mean_size": 18.3, "mean_absolute_difference_in_changes_between_members_as_percent_of_their_mean_size": 7.7}, "ωB97M-V against r²SCAN+rVV10": {"on_each_member's_sign": {"agree": 3, "disagree": 0}, "on_each_pair's_order": {"agree": 3, "disagree": 0}, "mean_difference": 0.06, "mean_absolute_difference_as_percent_of_the_mean_size": 8.7, "mean_absolute_difference_in_changes_between_members_as_percent_of_their_mean_size": 17.9}, "CCSD(T) on a cluster against r²SCAN+rVV10": {"on_each_member's_sign": {"agree": 3, "disagree": 0}, "on_each_pair's_order": {"agree": 3, "disagree": 0}, "mean_difference": 0.07, "mean_absolute_difference_as_percent_of_the_mean_size": 10.9, "mean_absolute_difference_in_changes_between_members_as_percent_of_their_mean_size": 21.8}, "RPBE against r²SCAN+rVV10": {"on_each_member's_sign": {"agree": 0, "disagree": 3}, "on_each_pair's_order": {"agree": 2, "disagree": 1}, "mean_difference": 1.6, "mean_absolute_difference_as_percent_of_the_mean_size": 208.3, "mean_absolute_difference_in_changes_between_members_as_percent_of_their_mean_size": 73.1}}}, {"quantity": "the adsorption energy, in eV", "methods_and_checks": ["Plane-wave PAW DFT on slabs in the DFT code, with no zero-point terms. A learned potential proposed the structures, r²SCAN+rVV10 converged them, and any other method is a single point on those. This sort of step missed our check against measurements. Against 4 measured apparent activation energies, of silanes with silica's OH and of water with Al–CH₃, with zero-point terms added, r²SCAN+rVV10 was off by 0.27 eV on average (31% of their mean size), and too low in 2. On the same structures the error was 0.26 eV (30%) in HSE06-D3(BJ), 0.28 eV (33%) in rev-vdW-DF2, 0.48 eV (56%) in RPBE. Of 5 differences over 0.3 eV between those cases, r²SCAN+rVV10 had the right sign in 3, and was off by 0.45 eV (55%) on average. One reference was measured in supercritical CO₂, and one is our slope through two measured rates. No barrier of a metal precursor, or on a nitride, was checked. As a rough test of energies, one molecule's ligand exchanges in r²SCAN+rVV10 released this share of a whole cycle's measured heat, which includes the film's condensation: 72% for Al₂O₃. RPBE has no dispersion term, so can put a state that dispersion binds, as it does a large adsorbed molecule, far too high. The methods' agreement is therefore also counted without it. A value “on a cluster” is a hybrid's on the slab, corrected to the named method on a cluster that is cut from it, and so isn't independent of that hybrid's."], "members": [{"member": "none", "r²SCAN+rVV10": -1.02, "CCSD(T) on a cluster": -0.98, "HSE06-D3(BJ)": -1.05, "rev-vdW-DF2": -0.97, "RPBE": -0.02, "ωB97M-V": -0.98}, {"member": "one H₂O from the gas, which passes the proton on", "note": "Its own record lists a doubt.", "r²SCAN+rVV10": -1.73, "CCSD(T) on a cluster": -1.59, "HSE06-D3(BJ)": -1.72, "rev-vdW-DF2": -1.61, "RPBE": -0.36, "ωB97M-V": -1.6}, {"member": "one MeNH₂ from the gas, which passes the proton on", "note": "Its own record lists a doubt.", "r²SCAN+rVV10": -1.81, "CCSD(T) on a cluster": -1.72, "HSE06-D3(BJ)": -1.83, "rev-vdW-DF2": -1.72, "RPBE": -0.24, "ωB97M-V": -1.72}, {"member": "one NH₃ from the gas, which passes the proton on", "note": "Its own record lists a doubt.", "r²SCAN+rVV10": -1.64, "CCSD(T) on a cluster": -1.54, "HSE06-D3(BJ)": -1.66, "rev-vdW-DF2": -1.55, "RPBE": -0.25, "ωB97M-V": -1.54}], "agreement": {"margin": 0.03, "all methods but CCSD(T) on a cluster and RPBE": {"on_each_member's_sign": {"agree": 4, "disagree": 0}, "on_each_pair's_order": {"agree": 6, "disagree": 0}}, "all methods": {"on_each_member's_sign": {"agree": 3, "disagree": 0, "too_close_to_tell": 1}, "on_each_pair's_order": {"agree": 4, "disagree": 1, "too_close_to_tell": 1}}, "HSE06-D3(BJ) against r²SCAN+rVV10": {"on_each_member's_sign": {"agree": 4, "disagree": 0}, "on_each_pair's_order": {"agree": 6, "disagree": 0}, "mean_difference": -0.015, "mean_absolute_difference_as_percent_of_the_mean_size": 1.3, "mean_absolute_difference_in_changes_between_members_as_percent_of_their_mean_size": 4.9}, "rev-vdW-DF2 against r²SCAN+rVV10": {"on_each_member's_sign": {"agree": 4, "disagree": 0}, "on_each_pair's_order": {"agree": 6, "disagree": 0}, "mean_difference": 0.0875, "mean_absolute_difference_as_percent_of_the_mean_size": 5.6, "mean_absolute_difference_in_changes_between_members_as_percent_of_their_mean_size": 8.5}, "ωB97M-V against r²SCAN+rVV10": {"on_each_member's_sign": {"agree": 4, "disagree": 0}, "on_each_pair's_order": {"agree": 6, "disagree": 0}, "mean_difference": 0.09, "mean_absolute_difference_as_percent_of_the_mean_size": 5.8, "mean_absolute_difference_in_changes_between_members_as_percent_of_their_mean_size": 11.4}, "CCSD(T) on a cluster against r²SCAN+rVV10": {"on_each_member's_sign": {"agree": 4, "disagree": 0}, "on_each_pair's_order": {"agree": 6, "disagree": 0}, "mean_difference": 0.0925, "mean_absolute_difference_as_percent_of_the_mean_size": 6.0, "mean_absolute_difference_in_changes_between_members_as_percent_of_their_mean_size": 12.6}, "RPBE against r²SCAN+rVV10": {"on_each_member's_sign": {"agree": 3, "disagree": 0, "too_close_to_tell": 1}, "on_each_pair's_order": {"agree": 4, "disagree": 1, "too_close_to_tell": 1}, "mean_difference": 1.33, "mean_absolute_difference_as_percent_of_the_mean_size": 86.0, "mean_absolute_difference_in_changes_between_members_as_percent_of_their_mean_size": 70.3}}}, {"quantity": "the reaction energy, in eV", "methods_and_checks": ["Plane-wave PAW DFT on slabs in the DFT code, with no zero-point terms. A learned potential proposed the structures, r²SCAN+rVV10 converged them, and any other method is a single point on those. This sort of step missed our check against measurements. Against 4 measured apparent activation energies, of silanes with silica's OH and of water with Al–CH₃, with zero-point terms added, r²SCAN+rVV10 was off by 0.27 eV on average (31% of their mean size), and too low in 2. On the same structures the error was 0.26 eV (30%) in HSE06-D3(BJ), 0.28 eV (33%) in rev-vdW-DF2, 0.48 eV (56%) in RPBE. Of 5 differences over 0.3 eV between those cases, r²SCAN+rVV10 had the right sign in 3, and was off by 0.45 eV (55%) on average. One reference was measured in supercritical CO₂, and one is our slope through two measured rates. No barrier of a metal precursor, or on a nitride, was checked. As a rough test of energies, one molecule's ligand exchanges in r²SCAN+rVV10 released this share of a whole cycle's measured heat, which includes the film's condensation: 72% for Al₂O₃. RPBE has no dispersion term, so can put a state that dispersion binds, as it does a large adsorbed molecule, far too high. The methods' agreement is therefore also counted without it. A value “on a cluster” is a hybrid's on the slab, corrected to the named method on a cluster that is cut from it, and so isn't independent of that hybrid's."], "members": [{"member": "none", "r²SCAN+rVV10": -0.98, "CCSD(T) on a cluster": -1.01, "HSE06-D3(BJ)": -1.07, "rev-vdW-DF2": -0.89, "RPBE": -0.62, "ωB97M-V": -1.0}, {"member": "one H₂O from the gas, which passes the proton on", "note": "Its own record lists a doubt.", "r²SCAN+rVV10": -1.0, "CCSD(T) on a cluster": -1.02, "HSE06-D3(BJ)": -1.07, "rev-vdW-DF2": -0.91, "RPBE": -0.62, "ωB97M-V": -1.01}, {"member": "one MeNH₂ from the gas, which passes the proton on", "note": "Its own record lists a doubt.", "r²SCAN+rVV10": -1.01, "HSE06-D3(BJ)": -1.1, "rev-vdW-DF2": -0.94, "RPBE": -0.68, "ωB97M-V": -1.03}, {"member": "one NH₃ from the gas, which passes the proton on", "note": "Its own record lists a doubt. In RPBE another of its products lies lower.", "r²SCAN+rVV10": -1.01, "HSE06-D3(BJ)": -1.1, "rev-vdW-DF2": -0.94, "RPBE": -0.68, "ωB97M-V": -1.03}], "agreement": {"margin": 0.03, "all methods but CCSD(T) on a cluster and RPBE": {"on_each_member's_sign": {"agree": 4, "disagree": 0}, "on_each_pair's_order": {"agree": 0, "disagree": 0, "too_close_to_tell": 6}}, "all methods": {"on_each_member's_sign": {"agree": 4, "disagree": 0}, "on_each_pair's_order": {"agree": 0, "disagree": 0, "too_close_to_tell": 6}}, "HSE06-D3(BJ) against r²SCAN+rVV10": {"on_each_member's_sign": {"agree": 4, "disagree": 0}, "on_each_pair's_order": {"agree": 0, "disagree": 0, "too_close_to_tell": 6}, "mean_difference": -0.085, "mean_absolute_difference_as_percent_of_the_mean_size": 8.5, "mean_absolute_difference_in_changes_between_members_as_percent_of_their_mean_size": null}, "rev-vdW-DF2 against r²SCAN+rVV10": {"on_each_member's_sign": {"agree": 4, "disagree": 0}, "on_each_pair's_order": {"agree": 0, "disagree": 0, "too_close_to_tell": 6}, "mean_difference": 0.08, "mean_absolute_difference_as_percent_of_the_mean_size": 8.0, "mean_absolute_difference_in_changes_between_members_as_percent_of_their_mean_size": null}, "ωB97M-V against r²SCAN+rVV10": {"on_each_member's_sign": {"agree": 4, "disagree": 0}, "on_each_pair's_order": {"agree": 0, "disagree": 0, "too_close_to_tell": 6}, "mean_difference": -0.0175, "mean_absolute_difference_as_percent_of_the_mean_size": 1.8, "mean_absolute_difference_in_changes_between_members_as_percent_of_their_mean_size": null}, "RPBE against r²SCAN+rVV10": {"on_each_member's_sign": {"agree": 4, "disagree": 0}, "on_each_pair's_order": {"agree": 0, "disagree": 0, "too_close_to_tell": 6}, "mean_difference": 0.35, "mean_absolute_difference_as_percent_of_the_mean_size": 35.0, "mean_absolute_difference_in_changes_between_members_as_percent_of_their_mean_size": null}, "CCSD(T) on a cluster against r²SCAN+rVV10": {"on_each_member's_sign": {"agree": 2, "disagree": 0}, "on_each_pair's_order": {"agree": 0, "disagree": 0, "too_close_to_tell": 1}, "mean_difference": -0.025, "mean_absolute_difference_as_percent_of_the_mean_size": 2.5, "mean_absolute_difference_in_changes_between_members_as_percent_of_their_mean_size": null}}}]}